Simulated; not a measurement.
{"formula": "Sr5Zr3F22", "space_group": "P2_12_12", "property": "Pockels effect", "method": {"name": "r²SCAN perturbation theory for χ⁽²⁾, the Raman tensors, the Born charges and the vibrations at Γ, in a clamped cell at 0 K and at low optical frequency", "program": "The DFT code, with our own scripts for combining those by Veithen, Gonze and Ghosez's formula", "known_error": "In our tests on ten bulk crystals with gaps over 1.5 eV in r²SCAN, a main entry was typically 16% from the measured one and 0.6 to 1.3 times it, but three or four times off against films of AlN and GaN, and other entries were rougher."}, "notes": ["r is in Voigt's notation, with x, y and z along a, b and c. Symmetry gives the entries that aren't listed, and all change sign in the inverted crystal.", "Each largest value is over all polarisations of the light and directions of the field. The field's sense, which isn't given, is the one that makes r positive, and its parts' signs follow that.", "A field E changes the refractive index n by −n³rE/2.", "The remaining notes are on the crystal's structure and ground state.", "The gap of a halide in r²SCAN is typically 25 to 35% too narrow, by our tests."], "structure": {"cell": {"a": 7.643, "b": 10.334, "c": 10.256}, "sites": [["Sr", "2a", 0, 0, 0.0216], ["Sr", "2a", 0, 0, 0.461], ["Sr", "2b", 0, 0.5, 0.9371], ["Sr", "4c", 0.2358, 0.7058, 0.2529], ["Zr", "2b", 0, 0.5, 0.5386], ["Zr", "4c", 0.2463, 0.788, 0.7751], ["F", "4c", 0.0112, 0.7987, 0.8759], ["F", "4c", 0.0281, 0.3425, 0.1237], ["F", "4c", 0.0639, 0.158, 0.2923], ["F", "4c", 0.0672, 0.8471, 0.635], ["F", "4c", 0.088, 0.3895, 0.3702], ["F", "4c", 0.0906, 0.6104, 0.7073], ["F", "4c", 0.2121, 0.3916, 0.6005], ["F", "4c", 0.2139, 0.6069, 0.4735], ["F", "4c", 0.2163, 0.9832, 0.8313], ["F", "4c", 0.2369, 0.8873, 0.1143], ["F", "4c", 0.2409, 0.1541, 0.0737]], "relaxed_in": "r²SCAN", "starting_structure": "a measured one from the Crystallography Open Database"}, "values": {"largest_r_pm_per_V": 0.41, "largest_n3r_pm_per_V": 1.56, "largest_n3r_over_the_permittivity_along_the_field_pm_per_V": 0.16, "of_the_largest_r": {"light_polarised": "at θ = 45° from z and φ = 0° from x", "field": "along b", "electrons_part_pm_per_V": 0.0, "ions_part_pm_per_V": 0.41, "clamped_permittivity_along_the_field": 9.76, "vibrations_that_give_most": [{"frequency_cm-1": 182, "part_pm_per_V": 0.29, "kinetic_energy": "70% on F and 21% on Zr"}, {"frequency_cm-1": 57, "part_pm_per_V": 0.26, "kinetic_energy": "56% on F, 32% on Sr and 11% on Zr"}]}, "r_pm_per_V": {"r52": -0.41, "r63": 0.36, "r41": -0.17}, "electrons_parts_pm_per_V": {"r52": 0.0, "r63": 0.0, "r41": 0.0}, "ions_parts_pm_per_V": {"r52": -0.41, "r63": 0.36, "r41": -0.17}, "refractive_indices_for_light_polarised": {"along a": 1.577, "along b": 1.553, "along c": 1.542}}, "ground_state": {"method": "r²SCAN", "program": "dft", "energy_above_hull_meV_per_atom": 0, "magnetic_order": "none"}, "notes_on_the_results": {"notes": ["The electrons' response keeps r²SCAN's own gap, which is about 6.3 eV on its k-mesh, though a mesh can miss the band edges. The cell is clamped, as above its acoustic resonances, so the part that a piezoelectric strain adds is left out.", "An assumed error of 0.06 eV/Å² in the force constants could change the largest r by about 0.09 pm/V.", "The product n³r is largest for about the same light and field as r.", "The ratio of n³r to the clamped permittivity along the field is largest for about the same light and field as r."]}, "run_times": {"this_property": ["r²SCAN DFPT Raman tensors and χ⁽²⁾ with their ground state (60 atoms, 2×2×2 k-mesh, 12-point k-mesh for the density and further k-points of its own for the field's response): 7.4 min on 16 vCPUs (Intel Xeon).", "r²SCAN DFPT Γ-point phonons, permittivity and Born charges with their ground state (60 atoms, 3×3×3 k-mesh, further k-points of its own for the field's response): 20 min on 16 vCPUs (Intel Xeon).", "Together these used 7.3 vCPU-hours."]}}